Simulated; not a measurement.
{"formula": "La2MnRh3Sb4", "space_group": "P-4m2", "property": "relaxed structure and formation energy", "method": {"name": "r²SCAN", "program": "our DFT code", "known_error": "On magnetic metals in our tests, it missed measured formation enthalpies by 0.08 eV per atom and volumes by 2% on average. Its competing phases and elements may have used any of our builds. Put on one zero, their energies agreed within 0.13 meV per atom in nine of ten, but about one magnetic run in fifty ended in another state."}, "notes": ["A learned potential took the relaxation's first steps, and DFT finished it. No distortion of lower symmetry was looked for, except any that an order of spins or orbitals brings, so the crystal may be unstable against one.", "The values with spin–orbit coupling rest on a further run, with no atom moved and the spins started along c. All the others leave it out.", "The hull is built from a list of measured and predicted phases of these elements, in the same method. Most of those were relaxed by a learned potential and then loosely by DFT, which in a few left the potential's cell as it was.", "In our tests the cohesive energies of 22 transition metals missed by 0.4 eV per atom on average, and a compound carries its elements' errors in proportion.", "The states at the Fermi level are averaged over about 0.1 eV.", "A label such as Rh1 counts that element's sites, in the structure's order.", "Our list of phases has no other structure of this formula, so none was compared.", "r²SCAN can give a metal moments that are too large, or that the real one lacks, and can choose the wrong order."], "values": {"formation_energy_eV_per_atom": -0.887, "energy_above_hull_meV_per_atom": 47, "cohesive_energy_eV_per_atom": 4.65, "band_gap_eV": 0.0, "states_at_fermi_level_per_eV_per_atom": 0.43, "unenhanced_sommerfeld_coefficient_mJ_per_K2_per_mol_of_atoms": 1.02, "density_g_per_cm3": 8.43, "volume_Å3_per_atom": 22.24, "magnetic_order": "ferromagnetic", "kind_of_order_is_decided_in_this_method": true, "net_moment_μB_per_formula_unit": 4.02, "formation_energy_with_spin_orbit_eV_per_atom": -0.882, "band_gap_with_spin_orbit_eV": 0.0, "states_at_fermi_level_with_spin_orbit_per_eV_per_atom": 0.44, "dimensions_of_bonding": 3, "is_polar": false, "nearest_neighbours_Å": {"Rh–Sb": 2.61, "Mn–Sb": 2.71, "La–Sb": 3.46}, "neighbours": {"La": "8 Sb (4 at 3.46 and 4 at 3.49 Å), 6 Rh (4 at 3.50 and 2 at 3.54 Å) and 2 Mn at 3.54 Å [1 more Sb at 4.17 Å]", "Mn": "4 Sb at 2.71 Å, 4 Rh at 3.22 Å and 4 La at 3.54 Å", "Rh1": "4 Sb at 2.71 Å, 4 Mn at 3.22 Å and 4 La at 3.54 Å", "Rh2": "5 Sb (4 at 2.61 and 1 at 2.62 Å) and 4 La at 3.50 Å", "Sb1 and Sb2": "4 Rh at 2.61 Å, 4 Sb at 3.22 Å and 4 La at 3.49 Å", "Sb3": "3 Rh (1 at 2.62 and 2 at 2.71 Å), 2 Mn at 2.71 Å and 4 La at 3.46 Å"}, "lowest_mixture_of_other_formulas": [{"formula": "La2Rh3Sb4", "space_group": "Pnma", "share_of_atoms": 0.375, "formation_energy_eV_per_atom": -0.991, "structure_is_by_analogy": true}, {"formula": "Mn3Rh4Sb", "space_group": "I4/mmm", "share_of_atoms": 0.267, "formation_energy_eV_per_atom": -0.53, "structure_is_by_analogy": true}, {"formula": "LaSb", "space_group": "Fm-3m", "share_of_atoms": 0.233, "formation_energy_eV_per_atom": -1.534, "structure_is_from": "the Materials Project"}, {"formula": "RhSb2", "space_group": "P2_1/c", "share_of_atoms": 0.125, "formation_energy_eV_per_atom": -0.505, "structure_is_from": "the Materials Project"}], "energy_above_that_mixture_meV_per_atom": 47}, "structure": {"cell": {"a": 4.56, "c": 10.695}, "sites": [["La", "2g", 0, 0.5, 0.2535], ["Mn", "1a", 0, 0, 0], ["Rh", "1b", 0.5, 0.5, 0], ["Rh", "2g", 0, 0.5, 0.6183], ["Sb", "1c", 0.5, 0.5, 0.5], ["Sb", "1d", 0, 0, 0.5], ["Sb", "2g", 0, 0.5, 0.8633]], "relaxed_in": "r²SCAN", "before_relaxation": {"source": "a calculated one from the Alexandria database", "space_group": "P-4m2", "cell": {"a": 4.567, "c": 10.702}, "sites": [["La", "2g", 0, 0.5, 0.2499], ["Mn", "1a", 0, 0, 0], ["Rh", "1b", 0.5, 0.5, 0], ["Rh", "2g", 0, 0.5, 0.6216], ["Sb", "1c", 0.5, 0.5, 0.5], ["Sb", "1d", 0, 0, 0.5], ["Sb", "2g", 0, 0.5, 0.8662]]}}, "repeats": [{"of": "relaxation and ground state", "report": ["VASP relaxed La₂MnRh₃Sb₄ again in r²SCAN, from our DFT code's structure but with its own starting spins, with VASP's own PAW files and energies of the elements. Our DFT code's values are in brackets.", "It has space group P-4m2, with a = 4.559 Å (4.560 Å), c = 10.713 Å (10.695 Å), and no atom shifted by more than 0.006 Å within the cell.", "Formation energy: −0.882 eV per atom (−0.887).", "Volume: 22.26 Å³ per atom (22.24).", "Gap: 0.00 eV (0.00).", "Net moment: 4.06 μB per formula unit (4.02).", "Largest site moment: 3.98 μB (3.97).", "Magnetism: ferromagnetic, with a net moment of 4.06 μB per formula unit (μ₀M = 0.213 T). The moments within atomic spheres, whose radii are about 0.4 of each atom's shortest bond and so grow with it, are Mn 3.98, Rh1 0.12, Rh2 −0.04, Sb3 −0.04 μB.", "This is the lowest state found from six collinear starts (one more did not converge). On the structure relaxed from parallel spins, rougher runs with fewer k-points give the states these energies in meV per Mn, by the share of Mn–Mn pairs that are opposed: parallel, 0; none at 4.56 Å and all at 10.71 Å, +13.0; half at 4.56 Å and all at 10.71 Å, +23; half at 4.56 Å and none at 10.71 Å, +27; all at 4.56 Å and all at 10.71 Å, +28. The list leaves out further states, from +32 up."], "run_times": {"this_calculation": ["The learned potential PET-OMat, finite-difference Hessian to precondition DFT's relaxation (10 atoms): 7 s on 4 vCPUs (Intel Xeon)."]}}], "notes_on_the_results": {"notes": ["The formation energy is relative to double hcp La, antiferromagnetic δ-Mn (lower in r²SCAN than its usual form), fcc Rh and rhombohedral Sb."]}, "run_times": {"relaxation_and_ground_state": ["The learned potential PET-OMat, first guess at the structure, which DFT may not use (10 atoms): 9 s on 4 vCPUs (AMD EPYC).", "Our DFT code, r²SCAN single point, 6 runs (spin-polarised): from 19 s (10 atoms, 75 k-points) to 46 s (20 atoms, 72 k-points, light settings) on 4 vCPUs (AMD EPYC), summing to 3.1 min.", "Our DFT code, r²SCAN single point, 6 runs (spin-polarised): from 18 s (10 atoms, 384 k-points) to 81 s (20 atoms, 256 k-points) on 16 vCPUs (AMD EPYC), summing to 4.0 min.", "Our DFT code, r²SCAN relaxation, 2 runs (spin-polarised): 20 s (10 atoms, 192 k-points, 5 steps) and 70 s (20 atoms, 80 k-points, 4 steps) on 16 vCPUs (AMD EPYC).", "Our DFT code, r²SCAN relaxation (20 atoms, 80 k-points, spin-polarised, 4 steps): 17 min on 16 vCPUs (AMD EPYC).", "Our DFT code, r²SCAN single point (20 atoms, 216 k-points, spin-polarised): 5.2 min on 16 vCPUs (AMD EPYC).", "Our DFT code, r²SCAN single point (20 atoms, 216 k-points, spin-polarised): 6.2 min on 32 vCPUs (AMD EPYC).", "Our DFT code, r²SCAN single point with band energies (10 atoms, 512 k-points, bands at 121 k-points, spin-polarised): 40 s on 16 vCPUs (AMD EPYC).", "Our DFT code, r²SCAN single point with density of states (10 atoms, 147 k-points, 1,176-point k-mesh for the density of states, spin-polarised): 20 s on 16 vCPUs (AMD EPYC).", "Our DFT code, r²SCAN+SOC single point with density of states (10 atoms, 147 k-points, 1,176-point k-mesh for the density of states): 49 s on 16 vCPUs (AMD EPYC).", "Together these used 11 vCPU-hours."]}}